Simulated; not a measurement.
{"material": "amorphous PrTaO₄ on GaN", "family": "amorphous insulators on GaN and silicon carbide", "design": {"channel": "GaN", "host": "Pr", "guest": "Ta", "share": 0.5, "nitrogen": 0}, "what": "one periodic stack of amorphous PrTaO₄ and GaN(0001), with two interfaces", "formula": "Ga120Pr17Ta17H18N120O77", "method": "Quenched from the melt with the learned potential PET-MAD, and partly relaxed in r²SCAN (our DFT code) with the channel's inner planes held. The barriers use this stack's line-up, HSE06 edges for the channel, and dielectric-dependent PBE0 edges for the vibrating glass. The channel is two mirrored halves, whose backs are capped with hydrogen and face each other across a gap.", "check_against_measurements": {"summary": "Barriers for holes were compared with 18 photoemission values from three groups, mostly of simple oxides on GaN. A change of insulator within one group's values was 0.63 eV off, against 1.03 eV for predicting no change, but among the metal oxides alone it was hardly better than predicting no change. Barriers for electrons failed the same check (1.6 eV off, no better than no change), and oxynitrides, the interface's own dipole and the other properties are unchecked.", "properties": {"barrier for holes": {"bar": "missed, with an error in a change of 0.63 eV, where 0.5 was allowed and predicting no change gives 1.03", "least_change_taken_as_resolved": "0.65 eV"}}, "failed": {"barrier for electrons": "an error in a change of 1.63 eV, against a bar of 0.50 and 1.60 for predicting no change"}}, "known_limit": "Against 12 measured cases on GaN and SiC, ten of this method's conduction edges were within about 0.8 eV, as often high as low. MgO's was about 3 eV too low, and that of an oxide of Al and Ti 1.5 eV too high. So a change in the barrier for electrons between insulators was no better than predicting none. Where our DFT code holds a lanthanide's 4f shell in the core, it uses pslibrary's PAW files with an added f projector. That projector was set by agreement with VASP, so a repeat in VASP isn't wholly independent.", "caveats": ["The learned potential treated Pr as La. DFT has Pr with its 4f shell in the core, so the edges leave out any 4f levels.", "By our own rule, a cell is partly crystallised if its cations' strongest Bragg peak is over half a perfect crystal's. Glassy ones have 0.15 to 0.4 of it, and some lie between.", "The hybrid's gaps of these glasses can miss those of real films by about 2 eV either way. Silica's is 9.9 eV against a measured 8.9 (Afanas'ev and Stesmans, 2000), and MgO's barriers on GaN are 2.3 eV for holes and 0.1 for electrons, against a measured 1.2 and 2.8 (Supardan and colleagues, 2019)."], "against_photoemission": "This very pair wasn't compared. In the check's Ta₂O₅ on GaN, the insulator's conduction edge over the channel's valence edge is 0.78 eV above one group's measured value, and the barrier for holes is 0.44 eV above one group's measured value. This design may miss by another amount.", "quench_ps": 13.8, "partly_crystallised": false, "strongest_bragg_peak_of_the_cations": 0.226, "barriers_ev": {"electrons": 1.649, "holes": 1.158}, "r2scan_gap_at_one_k_point_ev": 2.024, "largest_force_left_ev_angstrom": 0.346, "structure_from_learned_potential": {"lattice_angstrom": [[9.567, 5.524, 0.0], [-9.567, 5.524, 0.0], [0.0, 0.0, 45.964]], "sites_fractional": [["Ga", 0.9953, 0.497, 0.6111], ["Ga", 0.1639, 0.833, 0.6075], ["Ga", 0.9972, 0.9983, 0.6093], ["Ga", 0.1572, 0.3236, 0.6104], ["Ga", 0.3261, 0.6565, 0.6098], ["Ga", 0.3297, 0.1634, 0.6105], ["Ga", 0.49, 0.4947, 0.6128], ["Ga", 0.6612, 0.8295, 0.6126], ["Ga", 0.4959, 0.9983, 0.6097], ["Ga", 0.6604, 0.3308, 0.6107], ["Ga", 0.8267, 0.6624, 0.6087], ["Ga", 0.8306, 0.1697, 0.6099], ["N", 0.1612, 0.6631, 0.5967], ["N", 0.3306, 0.9987, 0.5955], ["N", 0.1641, 0.1609, 0.5961], ["N", 0.3263, 0.4916, 0.5963], ["N", 0.4942, 0.8288, 0.5975], ["N", 0.4962, 0.3324, 0.5972], ["N", 0.6591, 0.6619, 0.5976], ["N", 0.8294, 0.9996, 0.5975], ["N", 0.6617, 0.1658, 0.5964], ["N", 0.8277, 0.4962, 0.5969], ["N", 0.9935, 0.829, 0.5957], ["N", 0.9963, 0.3335, 0.5959], ["Ga", 0.1659, 0.6655, 0.5539], ["Ga", 0.3336, 0.0006, 0.5534], ["Ga", 0.1669, 0.1662, 0.5538], ["Ga", 0.3328, 0.4985, 0.5541], ["Ga", 0.4995, 0.8327, 0.5545], ["Ga", 0.4997, 0.3338, 0.5544], ["Ga", 0.6648, 0.6659, 0.5545], ["Ga", 0.8325, 0.9999, 0.5544], ["Ga", 0.6662, 0.1669, 0.5538], ["Ga", 0.8328, 0.4991, 0.554], ["Ga", 0.9991, 0.833, 0.5533], ["Ga", 0.9999, 0.3336, 0.5538], ["N", 0.0, 0.5, 0.54], ["N", 0.1667, 0.8333, 0.54], ["N", 0.0, 0.0, 0.54], ["N", 0.1667, 0.3333, 0.54], ["N", 0.3333, 0.6667, 0.54], ["N", 0.3333, 0.1667, 0.54], ["N", 0.5, 0.5, 0.54], ["N", 0.6667, 0.8333, 0.54], ["N", 0.5, 0.0, 0.54], ["N", 0.6667, 0.3333, 0.54], ["N", 0.8333, 0.6667, 0.54], ["N", 0.8333, 0.1667, 0.54], ["Ga", 0.0, 0.5, 0.4974], ["Ga", 0.1667, 0.8333, 0.4974], ["Ga", 0.0, 0.0, 0.4974], ["Ga", 0.1667, 0.3333, 0.4974], ["Ga", 0.3333, 0.6667, 0.4974], ["Ga", 0.3333, 0.1667, 0.4974], ["Ga", 0.5, 0.5, 0.4974], ["Ga", 0.6667, 0.8333, 0.4974], ["Ga", 0.5, 0.0, 0.4974], ["Ga", 0.6667, 0.3333, 0.4974], ["Ga", 0.8333, 0.6667, 0.4974], ["Ga", 0.8333, 0.1667, 0.4974], ["N", 0.1667, 0.6667, 0.4835], ["N", 0.3333, 1.0, 0.4835], ["N", 0.1667, 0.1667, 0.4835], ["N", 0.3333, 0.5, 0.4835], ["N", 0.5, 0.8333, 0.4835], ["N", 0.5, 0.3333, 0.4835], ["N", 0.6667, 0.6667, 0.4835], ["N", 0.8333, 1.0, 0.4835], ["N", 0.6667, 0.1667, 0.4835], ["N", 0.8333, 0.5, 0.4835], ["N", 0.0, 0.8333, 0.4835], ["N", 1.0, 0.3333, 0.4835], ["Ga", 0.1667, 0.6667, 0.4409], ["Ga", 0.3333, 1.0, 0.4409], ["Ga", 0.1667, 0.1667, 0.4409], ["Ga", 0.3333, 0.5, 0.4409], ["Ga", 0.5, 0.8333, 0.4409], ["Ga", 0.5, 0.3333, 0.4409], ["Ga", 0.6667, 0.6667, 0.4409], ["Ga", 0.8333, 1.0, 0.4409], ["Ga", 0.6667, 0.1667, 0.4409], ["Ga", 0.8333, 0.5, 0.4409], ["Ga", 0.0, 0.8333, 0.4409], ["Ga", 1.0, 0.3333, 0.4409], ["N", 0.0, 0.5, 0.427], ["N", 0.1667, 0.8333, 0.427], ["N", 0.0, 0.0, 0.427], ["N", 0.1667, 0.3333, 0.427], ["N", 0.3333, 0.6667, 0.427], ["N", 0.3333, 0.1667, 0.427], ["N", 0.5, 0.5, 0.427], ["N", 0.6667, 0.8333, 0.427], ["N", 0.5, 0.0, 0.427], ["N", 0.6667, 0.3333, 0.427], ["N", 0.8333, 0.6667, 0.427], ["N", 0.8333, 0.1667, 0.427], ["Ga", 0.0, 0.5, 0.3844], ["Ga", 0.1667, 0.8333, 0.3844], ["Ga", 0.0, 0.0, 0.3844], ["Ga", 0.1667, 0.3333, 0.3844], ["Ga", 0.3333, 0.6667, 0.3844], ["Ga", 0.3333, 0.1667, 0.3844], ["Ga", 0.5, 0.5, 0.3844], ["Ga", 0.6667, 0.8333, 0.3844], ["Ga", 0.5, 0.0, 0.3844], ["Ga", 0.6667, 0.3333, 0.3844], ["Ga", 0.8333, 0.6667, 0.3844], ["Ga", 0.8333, 0.1667, 0.3844], ["N", 0.1667, 0.6667, 0.3705], ["N", 0.3333, 1.0, 0.3705], ["N", 0.1667, 0.1667, 0.3705], ["N", 0.3333, 0.5, 0.3705], ["N", 0.5, 0.8333, 0.3705], ["N", 0.5, 0.3333, 0.3705], ["N", 0.6667, 0.6667, 0.3705], ["N", 0.8333, 1.0, 0.3705], ["N", 0.6667, 0.1667, 0.3705], ["N", 0.8333, 0.5, 0.3705], ["N", 0.0, 0.8333, 0.3705], ["N", 1.0, 0.3333, 0.3705], ["H", 0.3333, 1.0, 0.3483], ["H", 0.1667, 0.1667, 0.3483], ["H", 0.3333, 0.5, 0.3483], ["H", 0.5, 0.8333, 0.3483], ["H", 0.6667, 0.6667, 0.3483], ["H", 0.6667, 0.1667, 0.3483], ["H", 0.8333, 0.5, 0.3483], ["H", 0.0, 0.8333, 0.3483], ["H", 1.0, 0.3333, 0.3483], ["Ga", 0.0059, 0.4981, 0.0001], ["Ga", 0.1687, 0.831, 0.0007], ["Ga", 0.0026, 0.0025, 0.0026], ["Ga", 0.1743, 0.3339, 0.9999], ["Ga", 0.343, 0.6657, 0.999], ["Ga", 0.3278, 0.1558, 0.9983], ["Ga", 0.5049, 0.498, 0.0011], ["Ga", 0.674, 0.8366, 0.0011], ["Ga", 0.505, 0.9927, 0.0001], ["Ga", 0.6692, 0.3344, 0.9982], ["Ga", 0.8392, 0.6679, 0.0087], ["Ga", 0.8343, 0.17, 0.0], ["N", 0.1733, 0.6645, 0.013], ["N", 0.3374, 0.9948, 0.0139], ["N", 0.1711, 0.1676, 0.0146], ["N", 0.3392, 0.5004, 0.0144], ["N", 0.5044, 0.8289, 0.015], ["N", 0.499, 0.3265, 0.0126], ["N", 0.6713, 0.6672, 0.0148], ["N", 0.8366, 0.005, 0.0147], ["N", 0.6665, 0.1673, 0.0135], ["N", 0.8377, 0.4989, 0.0141], ["N", 0.0041, 0.8353, 0.0159], ["N", 0.0057, 0.3324, 0.0138], ["Ga", 0.1682, 0.6664, 0.056], ["Ga", 0.3345, 1.0, 0.0562], ["Ga", 0.1685, 0.1679, 0.0567], ["Ga", 0.3336, 0.5004, 0.0565], ["Ga", 0.4997, 0.8326, 0.0568], ["Ga", 0.4994, 0.3313, 0.0557], ["Ga", 0.6653, 0.6669, 0.0577], ["Ga", 0.8336, 0.0012, 0.0569], ["Ga", 0.6663, 0.1664, 0.0561], ["Ga", 0.8336, 0.4973, 0.0574], ["Ga", 0.0025, 0.8354, 0.0582], ["Ga", 0.0011, 0.3327, 0.0563], ["N", 0.0, 0.5, 0.0704], ["N", 0.1667, 0.8333, 0.0704], ["N", 0.0, 0.0, 0.0704], ["N", 0.1667, 0.3333, 0.0704], ["N", 0.3333, 0.6667, 0.0704], ["N", 0.3333, 0.1667, 0.0704], ["N", 0.5, 0.5, 0.0704], ["N", 0.6667, 0.8333, 0.0704], ["N", 0.5, 0.0, 0.0704], ["N", 0.6667, 0.3333, 0.0704], ["N", 0.8333, 0.6667, 0.0704], ["N", 0.8333, 0.1667, 0.0704], ["Ga", 0.0, 0.5, 0.113], ["Ga", 0.1667, 0.8333, 0.113], ["Ga", 0.0, 0.0, 0.113], ["Ga", 0.1667, 0.3333, 0.113], ["Ga", 0.3333, 0.6667, 0.113], ["Ga", 0.3333, 0.1667, 0.113], ["Ga", 0.5, 0.5, 0.113], ["Ga", 0.6667, 0.8333, 0.113], ["Ga", 0.5, 0.0, 0.113], ["Ga", 0.6667, 0.3333, 0.113], ["Ga", 0.8333, 0.6667, 0.113], ["Ga", 0.8333, 0.1667, 0.113], ["N", 0.1667, 0.6667, 0.1269], ["N", 0.3333, 1.0, 0.1269], ["N", 0.1667, 0.1667, 0.1269], ["N", 0.3333, 0.5, 0.1269], ["N", 0.5, 0.8333, 0.1269], ["N", 0.5, 0.3333, 0.1269], ["N", 0.6667, 0.6667, 0.1269], ["N", 0.8333, 1.0, 0.1269], ["N", 0.6667, 0.1667, 0.1269], ["N", 0.8333, 0.5, 0.1269], ["N", 0.0, 0.8333, 0.1269], ["N", 1.0, 0.3333, 0.1269], ["Ga", 0.1667, 0.6667, 0.1695], ["Ga", 0.3333, 1.0, 0.1695], ["Ga", 0.1667, 0.1667, 0.1695], ["Ga", 0.3333, 0.5, 0.1695], ["Ga", 0.5, 0.8333, 0.1695], ["Ga", 0.5, 0.3333, 0.1695], ["Ga", 0.6667, 0.6667, 0.1695], ["Ga", 0.8333, 1.0, 0.1695], ["Ga", 0.6667, 0.1667, 0.1695], ["Ga", 0.8333, 0.5, 0.1695], ["Ga", 0.0, 0.8333, 0.1695], ["Ga", 1.0, 0.3333, 0.1695], ["N", 0.0, 0.5, 0.1834], ["N", 0.1667, 0.8333, 0.1834], ["N", 0.0, 0.0, 0.1834], ["N", 0.1667, 0.3333, 0.1834], ["N", 0.3333, 0.6667, 0.1834], ["N", 0.3333, 0.1667, 0.1834], ["N", 0.5, 0.5, 0.1834], ["N", 0.6667, 0.8333, 0.1834], ["N", 0.5, 0.0, 0.1834], ["N", 0.6667, 0.3333, 0.1834], ["N", 0.8333, 0.6667, 0.1834], ["N", 0.8333, 0.1667, 0.1834], ["Ga", 0.0, 0.5, 0.226], ["Ga", 0.1667, 0.8333, 0.226], ["Ga", 0.0, 0.0, 0.226], ["Ga", 0.1667, 0.3333, 0.226], ["Ga", 0.3333, 0.6667, 0.226], ["Ga", 0.3333, 0.1667, 0.226], ["Ga", 0.5, 0.5, 0.226], ["Ga", 0.6667, 0.8333, 0.226], ["Ga", 0.5, 0.0, 0.226], ["Ga", 0.6667, 0.3333, 0.226], ["Ga", 0.8333, 0.6667, 0.226], ["Ga", 0.8333, 0.1667, 0.226], ["N", 0.1667, 0.6667, 0.2399], ["N", 0.3333, 1.0, 0.2399], ["N", 0.1667, 0.1667, 0.2399], ["N", 0.3333, 0.5, 0.2399], ["N", 0.5, 0.8333, 0.2399], ["N", 0.5, 0.3333, 0.2399], ["N", 0.6667, 0.6667, 0.2399], ["N", 0.8333, 1.0, 0.2399], ["N", 0.6667, 0.1667, 0.2399], ["N", 0.8333, 0.5, 0.2399], ["N", 0.0, 0.8333, 0.2399], ["N", 1.0, 0.3333, 0.2399], ["H", 0.3333, 1.0, 0.2621], ["H", 0.1667, 0.1667, 0.2621], ["H", 0.3333, 0.5, 0.2621], ["H", 0.5, 0.8333, 0.2621], ["H", 0.6667, 0.6667, 0.2621], ["H", 0.6667, 0.1667, 0.2621], ["H", 0.8333, 0.5, 0.2621], ["H", 0.0, 0.8333, 0.2621], ["H", 1.0, 0.3333, 0.2621], ["O", 0.4006, 0.4603, 0.8546], ["O", 0.5266, 0.5126, 0.9616], ["O", 0.0343, 0.7655, 0.8558], ["Pr", 0.6996, 0.19, 0.8069], ["Ta", 0.5113, 0.6921, 0.7394], ["Ta", 0.7796, 0.4476, 0.7561], ["O", 0.9617, 0.4776, 0.6513], ["O", 0.117, 0.0827, 0.9094], ["Pr", 0.3636, 0.2796, 0.7455], ["Pr", 0.6946, 0.9258, 0.8566], ["Ta", 0.9927, 0.8174, 0.6686], ["O", 0.6882, 0.7403, 0.7486], ["O", 0.6892, 0.8517, 0.9618], ["O", 0.2032, 0.6611, 0.8765], ["O", 0.5298, 0.2825, 0.8303], ["O", 0.7798, 0.7477, 0.8354], ["O", 0.6938, 0.3579, 0.9584], ["O", 0.7948, 0.4443, 0.7058], ["O", 0.6183, 0.9245, 0.8059], ["Ta", 0.9664, 0.2667, 0.7418], ["Ta", 0.4467, 0.7685, 0.8012], ["O", 0.672, 0.4658, 0.872], ["O", 0.6553, 0.3292, 0.6534], ["Pr", 0.5681, 0.0337, 0.736], ["Pr", 0.937, 0.8773, 0.7518], ["Pr", 0.6342, 0.5255, 0.6856], ["O", 0.9907, 0.9699, 0.65], ["O", 0.9113, 0.5285, 0.9108], ["O", 0.7418, 0.2547, 0.7546], ["O", 0.439, 0.7218, 0.8442], ["O", 0.5487, 0.8226, 0.7096], ["O", 0.5296, 0.6531, 0.9162], ["Ta", 0.2509, 0.9488, 0.7875], ["Ta", 0.8506, 0.3555, 0.9334], ["Pr", 0.1786, 0.6709, 0.9285], ["O", 0.4393, 0.5164, 0.7209], ["O", 0.3527, 0.1619, 0.6504], ["O", 0.9579, 0.3148, 0.701], ["Ta", 0.0897, 0.651, 0.7323], ["O", 0.2564, 0.4884, 0.9046], ["Pr", 0.4549, 0.0986, 0.9305], ["O", 0.2917, 0.0956, 0.9603], ["O", 0.4287, 0.856, 0.9086], ["O", 0.9507, 0.2458, 0.7851], ["O", 0.1302, 0.4341, 0.8459], ["O", 0.444, 0.0652, 0.7784], ["O", 0.8338, 0.1994, 0.9602], ["Ta", 0.8288, 0.3383, 0.6759], ["O", 0.4837, 0.0082, 0.6501], ["O", 0.6613, 0.1641, 0.6939], ["O", 0.0104, 0.026, 0.8506], ["Ta", 0.9763, 0.858, 0.8307], ["O", 0.9076, 0.8557, 0.7006], ["O", 0.2172, 0.3519, 0.9604], ["O", 0.1955, 0.0489, 0.7622], ["O", 0.9148, 0.7929, 0.9226], ["O", 0.8399, 0.6653, 0.6512], ["O", 0.8563, 0.1362, 0.8385], ["O", 0.4734, 0.4847, 0.6531], ["Pr", 0.708, 0.569, 0.9184], ["O", 0.0305, 0.8121, 0.7949], ["O", 0.2184, 0.8998, 0.9105], ["O", 0.8176, 0.1859, 0.6498], ["O", 0.4611, 0.6122, 0.787], ["Ta", 0.5482, 0.8237, 0.9334], ["Pr", 0.2574, 0.2049, 0.8648], ["O", 0.8417, 0.0752, 0.7349], ["O", 0.001, 0.486, 0.9602], ["O", 0.1246, 0.2838, 0.6489], ["Ta", 0.0024, 0.1551, 0.814], ["Ta", 0.6092, 0.2634, 0.8668], ["O", 0.4118, 0.3512, 0.9143], ["O", 0.2263, 0.6201, 0.7145], ["O", 0.231, 0.0042, 0.826], ["O", 0.7968, 0.4557, 0.7965], ["Pr", 0.9202, 0.0933, 0.9276], ["O", 0.1578, 0.8424, 0.6482], ["O", 0.6666, 0.8321, 0.6521], ["O", 0.906, 0.6427, 0.7464], ["O", 0.3674, 0.6641, 0.9579], ["O", 0.2982, 0.625, 0.6495], ["O", 0.5756, 0.0643, 0.8535], ["O", 0.3892, 0.0159, 0.7044], ["O", 0.7018, 0.9391, 0.9071], ["Pr", 0.3219, 0.8983, 0.8619], ["O", 0.513, 0.9606, 0.9606], ["O", 0.3013, 0.8092, 0.8098], ["O", 0.0804, 0.75, 0.6991], ["O", 0.4777, 0.2921, 0.7029], ["Pr", 0.8069, 0.0032, 0.679], ["O", 0.1963, 0.7964, 0.7566], ["Ta", 0.2932, 0.5462, 0.8646], ["Pr", 0.9701, 0.5273, 0.8589], ["Pr", 0.5959, 0.5087, 0.8212], ["O", 0.5992, 0.4245, 0.7596], ["O", 0.9917, 0.4649, 0.75], ["Pr", 0.2438, 0.4367, 0.6801], ["O", 0.1218, 0.8028, 0.9623], ["O", 0.9322, 0.9803, 0.7967], ["O", 0.4403, 0.8019, 0.7601], ["O", 0.6752, 0.2612, 0.9072], ["O", 0.7842, 0.3186, 0.8488], ["O", 0.9436, 0.2981, 0.9085], ["O", 0.0067, 0.0004, 0.9633], ["Pr", 0.3228, 0.8034, 0.6765], ["Ta", 0.4838, 0.1569, 0.6751], ["O", 0.4152, 0.1387, 0.8811], ["Ta", 0.0931, 0.9318, 0.9341], ["Ta", 0.3699, 0.4639, 0.9353], ["O", 0.1936, 0.246, 0.8175], ["O", 0.1414, 0.2857, 0.7373]]}, "structure_after_r2scan": {"lattice_angstrom": [[9.567, 5.524, 0.0], [-9.567, 5.524, 0.0], [0.0, 0.0, 45.964]], "sites_fractional": [["Ga", 0.0005, 0.4982, 0.6088], ["Ga", 0.1631, 0.8337, 0.6074], ["Ga", 0.9988, 0.0018, 0.6099], ["Ga", 0.164, 0.3293, 0.611], ["Ga", 0.3324, 0.6644, 0.6108], ["Ga", 0.3349, 0.1664, 0.6118], ["Ga", 0.4955, 0.4992, 0.6132], ["Ga", 0.6639, 0.8313, 0.6118], ["Ga", 0.4994, 0.9993, 0.6111], ["Ga", 0.6653, 0.3331, 0.6109], ["Ga", 0.8285, 0.6634, 0.6073], ["Ga", 0.8341, 0.1702, 0.6097], ["N", 0.1657, 0.6668, 0.5962], ["N", 0.3332, 1.0, 0.5965], ["N", 0.1683, 0.1632, 0.5969], ["N", 0.3317, 0.4982, 0.5968], ["N", 0.4982, 0.8332, 0.597], ["N", 0.5, 0.3348, 0.5976], ["N", 0.6617, 0.6637, 0.5967], ["N", 0.8323, 0.0012, 0.5969], ["N", 0.664, 0.1669, 0.5967], ["N", 0.8311, 0.4973, 0.5962], ["N", 0.9949, 0.833, 0.5954], ["N", 0.0007, 0.3329, 0.5953], ["Ga", 0.1671, 0.6663, 0.5538], ["Ga", 0.3344, 0.0011, 0.5541], ["Ga", 0.1674, 0.1665, 0.5544], ["Ga", 0.3335, 0.4997, 0.5546], ["Ga", 0.4998, 0.8335, 0.5545], ["Ga", 0.5, 0.3342, 0.5548], ["Ga", 0.6646, 0.666, 0.5543], ["Ga", 0.8329, 1.0, 0.5543], ["Ga", 0.6661, 0.1667, 0.5542], ["Ga", 0.8327, 0.4989, 0.5536], ["Ga", 0.9993, 0.8339, 0.5532], ["Ga", 0.0006, 0.333, 0.5536], ["N", 0.0, 0.5, 0.54], ["N", 0.1667, 0.8333, 0.54], ["N", 0.0, 0.0, 0.54], ["N", 0.1667, 0.3333, 0.54], ["N", 0.3333, 0.6667, 0.54], ["N", 0.3333, 0.1667, 0.54], ["N", 0.5, 0.5, 0.54], ["N", 0.6667, 0.8333, 0.54], ["N", 0.5, 0.0, 0.54], ["N", 0.6667, 0.3333, 0.54], ["N", 0.8333, 0.6667, 0.54], ["N", 0.8333, 0.1667, 0.54], ["Ga", 0.0, 0.5, 0.4974], ["Ga", 0.1667, 0.8333, 0.4974], ["Ga", 0.0, 0.0, 0.4974], ["Ga", 0.1667, 0.3333, 0.4974], ["Ga", 0.3333, 0.6667, 0.4974], ["Ga", 0.3333, 0.1667, 0.4974], ["Ga", 0.5, 0.5, 0.4974], ["Ga", 0.6667, 0.8333, 0.4974], ["Ga", 0.5, 0.0, 0.4974], ["Ga", 0.6667, 0.3333, 0.4974], ["Ga", 0.8333, 0.6667, 0.4974], ["Ga", 0.8333, 0.1667, 0.4974], ["N", 0.1667, 0.6667, 0.4835], ["N", 0.3333, 1.0, 0.4835], ["N", 0.1667, 0.1667, 0.4835], ["N", 0.3333, 0.5, 0.4835], ["N", 0.5, 0.8333, 0.4835], ["N", 0.5, 0.3333, 0.4835], ["N", 0.6667, 0.6667, 0.4835], ["N", 0.8333, 1.0, 0.4835], ["N", 0.6667, 0.1667, 0.4835], ["N", 0.8333, 0.5, 0.4835], ["N", 0.0, 0.8333, 0.4835], ["N", 1.0, 0.3333, 0.4835], ["Ga", 0.1667, 0.6667, 0.4409], ["Ga", 0.3333, 1.0, 0.4409], ["Ga", 0.1667, 0.1667, 0.4409], ["Ga", 0.3333, 0.5, 0.4409], ["Ga", 0.5, 0.8333, 0.4409], ["Ga", 0.5, 0.3333, 0.4409], ["Ga", 0.6667, 0.6667, 0.4409], ["Ga", 0.8333, 1.0, 0.4409], ["Ga", 0.6667, 0.1667, 0.4409], ["Ga", 0.8333, 0.5, 0.4409], ["Ga", 0.0, 0.8333, 0.4409], ["Ga", 1.0, 0.3333, 0.4409], ["N", 0.0, 0.5, 0.427], ["N", 0.1667, 0.8333, 0.427], ["N", 0.0, 0.0, 0.427], ["N", 0.1667, 0.3333, 0.427], ["N", 0.3333, 0.6667, 0.427], ["N", 0.3333, 0.1667, 0.427], ["N", 0.5, 0.5, 0.427], ["N", 0.6667, 0.8333, 0.427], ["N", 0.5, 0.0, 0.427], ["N", 0.6667, 0.3333, 0.427], ["N", 0.8333, 0.6667, 0.427], ["N", 0.8333, 0.1667, 0.427], ["Ga", 0.0, 0.5, 0.3844], ["Ga", 0.1667, 0.8333, 0.3844], ["Ga", 0.0, 0.0, 0.3844], ["Ga", 0.1667, 0.3333, 0.3844], ["Ga", 0.3333, 0.6667, 0.3844], ["Ga", 0.3333, 0.1667, 0.3844], ["Ga", 0.5, 0.5, 0.3844], ["Ga", 0.6667, 0.8333, 0.3844], ["Ga", 0.5, 0.0, 0.3844], ["Ga", 0.6667, 0.3333, 0.3844], ["Ga", 0.8333, 0.6667, 0.3844], ["Ga", 0.8333, 0.1667, 0.3844], ["N", 0.1667, 0.6667, 0.3705], ["N", 0.3333, 1.0, 0.3705], ["N", 0.1667, 0.1667, 0.3705], ["N", 0.3333, 0.5, 0.3705], ["N", 0.5, 0.8333, 0.3705], ["N", 0.5, 0.3333, 0.3705], ["N", 0.6667, 0.6667, 0.3705], ["N", 0.8333, 1.0, 0.3705], ["N", 0.6667, 0.1667, 0.3705], ["N", 0.8333, 0.5, 0.3705], ["N", 0.0, 0.8333, 0.3705], ["N", 1.0, 0.3333, 0.3705], ["H", 0.3333, 1.0, 0.3483], ["H", 0.1667, 0.1667, 0.3483], ["H", 0.3333, 0.5, 0.3483], ["H", 0.5, 0.8333, 0.3483], ["H", 0.6667, 0.6667, 0.3483], ["H", 0.6667, 0.1667, 0.3483], ["H", 0.8333, 0.5, 0.3483], ["H", 0.0, 0.8333, 0.3483], ["H", 1.0, 0.3333, 0.3483], ["Ga", 0.005, 0.5, 0.9988], ["Ga", 0.1668, 0.8328, 0.9997], ["Ga", 0.0009, 0.0054, 0.0031], ["Ga", 0.1719, 0.3356, 0.9995], ["Ga", 0.3395, 0.6674, 0.9982], ["Ga", 0.3259, 0.1576, 0.9974], ["Ga", 0.5009, 0.4986, 0.0002], ["Ga", 0.672, 0.8391, 0.9998], ["Ga", 0.5034, 0.9957, 0.9994], ["Ga", 0.6708, 0.3418, 0.9984], ["Ga", 0.8386, 0.6686, 0.0078], ["Ga", 0.8318, 0.1741, 0.0003], ["N", 0.1713, 0.6667, 0.0127], ["N", 0.3355, 0.9968, 0.0134], ["N", 0.1708, 0.1703, 0.0145], ["N", 0.3373, 0.5026, 0.014], ["N", 0.5029, 0.8308, 0.0143], ["N", 0.4975, 0.3288, 0.0123], ["N", 0.6699, 0.6687, 0.0136], ["N", 0.8333, 0.0068, 0.0145], ["N", 0.6637, 0.1709, 0.0134], ["N", 0.8402, 0.5023, 0.0149], ["N", 0.003, 0.8374, 0.0155], ["N", 0.0046, 0.3351, 0.0137], ["Ga", 0.1678, 0.6665, 0.0556], ["Ga", 0.3343, 0.0002, 0.0558], ["Ga", 0.1687, 0.1686, 0.0565], ["Ga", 0.3333, 0.5007, 0.0562], ["Ga", 0.4995, 0.8327, 0.0563], ["Ga", 0.499, 0.3314, 0.0554], ["Ga", 0.6651, 0.6671, 0.057], ["Ga", 0.8328, 0.0013, 0.0567], ["Ga", 0.6656, 0.1669, 0.056], ["Ga", 0.8343, 0.498, 0.0573], ["Ga", 0.0023, 0.8353, 0.0578], ["Ga", 0.0011, 0.3334, 0.0561], ["N", 0.0, 0.5, 0.0704], ["N", 0.1667, 0.8333, 0.0704], ["N", 0.0, 0.0, 0.0704], ["N", 0.1667, 0.3333, 0.0704], ["N", 0.3333, 0.6667, 0.0704], ["N", 0.3333, 0.1667, 0.0704], ["N", 0.5, 0.5, 0.0704], ["N", 0.6667, 0.8333, 0.0704], ["N", 0.5, 0.0, 0.0704], ["N", 0.6667, 0.3333, 0.0704], ["N", 0.8333, 0.6667, 0.0704], ["N", 0.8333, 0.1667, 0.0704], ["Ga", 0.0, 0.5, 0.113], ["Ga", 0.1667, 0.8333, 0.113], ["Ga", 0.0, 0.0, 0.113], ["Ga", 0.1667, 0.3333, 0.113], ["Ga", 0.3333, 0.6667, 0.113], ["Ga", 0.3333, 0.1667, 0.113], ["Ga", 0.5, 0.5, 0.113], ["Ga", 0.6667, 0.8333, 0.113], ["Ga", 0.5, 0.0, 0.113], ["Ga", 0.6667, 0.3333, 0.113], ["Ga", 0.8333, 0.6667, 0.113], ["Ga", 0.8333, 0.1667, 0.113], ["N", 0.1667, 0.6667, 0.1269], ["N", 0.3333, 1.0, 0.1269], ["N", 0.1667, 0.1667, 0.1269], ["N", 0.3333, 0.5, 0.1269], ["N", 0.5, 0.8333, 0.1269], ["N", 0.5, 0.3333, 0.1269], ["N", 0.6667, 0.6667, 0.1269], ["N", 0.8333, 1.0, 0.1269], ["N", 0.6667, 0.1667, 0.1269], ["N", 0.8333, 0.5, 0.1269], ["N", 0.0, 0.8333, 0.1269], ["N", 1.0, 0.3333, 0.1269], ["Ga", 0.1667, 0.6667, 0.1695], ["Ga", 0.3333, 1.0, 0.1695], ["Ga", 0.1667, 0.1667, 0.1695], ["Ga", 0.3333, 0.5, 0.1695], ["Ga", 0.5, 0.8333, 0.1695], ["Ga", 0.5, 0.3333, 0.1695], ["Ga", 0.6667, 0.6667, 0.1695], ["Ga", 0.8333, 1.0, 0.1695], ["Ga", 0.6667, 0.1667, 0.1695], ["Ga", 0.8333, 0.5, 0.1695], ["Ga", 0.0, 0.8333, 0.1695], ["Ga", 1.0, 0.3333, 0.1695], ["N", 0.0, 0.5, 0.1834], ["N", 0.1667, 0.8333, 0.1834], ["N", 0.0, 0.0, 0.1834], ["N", 0.1667, 0.3333, 0.1834], ["N", 0.3333, 0.6667, 0.1834], ["N", 0.3333, 0.1667, 0.1834], ["N", 0.5, 0.5, 0.1834], ["N", 0.6667, 0.8333, 0.1834], ["N", 0.5, 0.0, 0.1834], ["N", 0.6667, 0.3333, 0.1834], ["N", 0.8333, 0.6667, 0.1834], ["N", 0.8333, 0.1667, 0.1834], ["Ga", 0.0, 0.5, 0.226], ["Ga", 0.1667, 0.8333, 0.226], ["Ga", 0.0, 0.0, 0.226], ["Ga", 0.1667, 0.3333, 0.226], ["Ga", 0.3333, 0.6667, 0.226], ["Ga", 0.3333, 0.1667, 0.226], ["Ga", 0.5, 0.5, 0.226], ["Ga", 0.6667, 0.8333, 0.226], ["Ga", 0.5, 0.0, 0.226], ["Ga", 0.6667, 0.3333, 0.226], ["Ga", 0.8333, 0.6667, 0.226], ["Ga", 0.8333, 0.1667, 0.226], ["N", 0.1667, 0.6667, 0.2399], ["N", 0.3333, 1.0, 0.2399], ["N", 0.1667, 0.1667, 0.2399], ["N", 0.3333, 0.5, 0.2399], ["N", 0.5, 0.8333, 0.2399], ["N", 0.5, 0.3333, 0.2399], ["N", 0.6667, 0.6667, 0.2399], ["N", 0.8333, 1.0, 0.2399], ["N", 0.6667, 0.1667, 0.2399], ["N", 0.8333, 0.5, 0.2399], ["N", 0.0, 0.8333, 0.2399], ["N", 1.0, 0.3333, 0.2399], ["H", 0.3333, 1.0, 0.2621], ["H", 0.1667, 0.1667, 0.2621], ["H", 0.3333, 0.5, 0.2621], ["H", 0.5, 0.8333, 0.2621], ["H", 0.6667, 0.6667, 0.2621], ["H", 0.6667, 0.1667, 0.2621], ["H", 0.8333, 0.5, 0.2621], ["H", 0.0, 0.8333, 0.2621], ["H", 1.0, 0.3333, 0.2621], ["O", 0.3693, 0.4505, 0.8552], ["O", 0.5106, 0.5073, 0.9604], ["O", 0.9971, 0.7559, 0.8522], ["Pr", 0.6403, 0.178, 0.8132], ["Ta", 0.5326, 0.7036, 0.7433], ["Ta", 0.7813, 0.447, 0.7674], ["O", 0.9789, 0.4784, 0.6484], ["O", 0.0856, 0.0798, 0.9095], ["Pr", 0.3806, 0.2719, 0.7462], ["Pr", 0.6849, 0.9336, 0.8536], ["Ta", 0.9742, 0.8194, 0.6685], ["O", 0.7005, 0.7548, 0.7587], ["O", 0.6829, 0.8573, 0.9601], ["O", 0.1837, 0.6637, 0.8735], ["O", 0.5189, 0.2986, 0.8328], ["O", 0.7513, 0.7562, 0.8314], ["O", 0.7147, 0.4045, 0.9605], ["O", 0.8556, 0.4923, 0.6989], ["O", 0.5951, 0.9311, 0.8008], ["Ta", 0.0133, 0.2838, 0.7388], ["Ta", 0.4266, 0.7701, 0.7994], ["O", 0.6549, 0.4967, 0.8747], ["O", 0.6711, 0.332, 0.6535], ["Pr", 0.5649, 0.0357, 0.7394], ["Pr", 0.9363, 0.883, 0.7486], ["Pr", 0.6559, 0.5391, 0.6864], ["O", 0.987, 0.98, 0.6514], ["O", 0.9073, 0.5279, 0.9091], ["O", 0.7112, 0.2508, 0.7623], ["O", 0.4233, 0.7096, 0.841], ["O", 0.592, 0.853, 0.7158], ["O", 0.5172, 0.6517, 0.9163], ["Ta", 0.2223, 0.9351, 0.7856], ["Ta", 0.8422, 0.3606, 0.9332], ["Pr", 0.1635, 0.6723, 0.9259], ["O", 0.4788, 0.5446, 0.7199], ["O", 0.3732, 0.1683, 0.6514], ["O", 0.9806, 0.3244, 0.6995], ["Ta", 0.0474, 0.6346, 0.7286], ["O", 0.2407, 0.4988, 0.9042], ["Pr", 0.4327, 0.0788, 0.9284], ["O", 0.2855, 0.1006, 0.9591], ["O", 0.4043, 0.85, 0.9094], ["O", 0.9986, 0.274, 0.7805], ["O", 0.1058, 0.4324, 0.8442], ["O", 0.4197, 0.0609, 0.777], ["O", 0.8197, 0.2047, 0.9612], ["Ta", 0.8535, 0.349, 0.6747], ["O", 0.4926, 0.0082, 0.6519], ["O", 0.6828, 0.1755, 0.6959], ["O", 0.975, 0.0224, 0.8497], ["Ta", 0.9497, 0.8598, 0.8282], ["O", 0.8497, 0.8147, 0.6982], ["O", 0.206, 0.3541, 0.9599], ["O", 0.1854, 0.0477, 0.7592], ["O", 0.9009, 0.7924, 0.9254], ["O", 0.8371, 0.664, 0.6488], ["O", 0.8299, 0.1463, 0.8311], ["O", 0.4894, 0.4975, 0.6533], ["Pr", 0.7003, 0.572, 0.9241], ["O", 0.0072, 0.8123, 0.7923], ["O", 0.199, 0.9068, 0.9079], ["O", 0.8291, 0.187, 0.6493], ["O", 0.4523, 0.6145, 0.786], ["Ta", 0.5315, 0.8206, 0.9325], ["Pr", 0.2283, 0.1973, 0.8675], ["O", 0.9049, 0.092, 0.7326], ["O", 0.0026, 0.4885, 0.9588], ["O", 0.1556, 0.3087, 0.6496], ["Ta", 0.9931, 0.1649, 0.8126], ["Ta", 0.5897, 0.3043, 0.872], ["O", 0.3847, 0.348, 0.9113], ["O", 0.1881, 0.6154, 0.7093], ["O", 0.2051, 0.9959, 0.824], ["O", 0.8241, 0.4673, 0.8061], ["Pr", 0.8844, 0.0763, 0.9299], ["O", 0.1401, 0.8366, 0.6475], ["O", 0.6677, 0.8314, 0.6506], ["O", 0.8702, 0.6243, 0.7472], ["O", 0.3549, 0.665, 0.9571], ["O", 0.3181, 0.6568, 0.6506], ["O", 0.5372, 0.0223, 0.8513], ["O", 0.4038, 0.0267, 0.7061], ["O", 0.6787, 0.9351, 0.9051], ["Pr", 0.3005, 0.9001, 0.86], ["O", 0.509, 0.9646, 0.9599], ["O", 0.2784, 0.8047, 0.8081], ["O", 0.0708, 0.7862, 0.7013], ["O", 0.5088, 0.3048, 0.7048], ["Pr", 0.7855, 0.9995, 0.6808], ["O", 0.1575, 0.7769, 0.755], ["Ta", 0.2693, 0.5459, 0.8631], ["Pr", 0.9487, 0.5226, 0.8554], ["Pr", 0.5593, 0.5237, 0.8222], ["O", 0.5971, 0.424, 0.7718], ["O", 0.97, 0.4538, 0.749], ["Pr", 0.2784, 0.47, 0.68], ["O", 0.1232, 0.8106, 0.9611], ["O", 0.9318, 0.995, 0.7939], ["O", 0.4179, 0.7883, 0.7574], ["O", 0.6472, 0.2804, 0.9122], ["O", 0.7447, 0.3069, 0.8571], ["O", 0.9076, 0.2772, 0.9078], ["O", 0.999, 0.0066, 0.964], ["Pr", 0.2942, 0.8147, 0.678], ["Ta", 0.5065, 0.1663, 0.6762], ["O", 0.4016, 0.1415, 0.8799], ["Ta", 0.0802, 0.9371, 0.9344], ["Ta", 0.3532, 0.4644, 0.9339], ["O", 0.1803, 0.2428, 0.8207], ["O", 0.1952, 0.3237, 0.7327]]}, "definitions": "The barrier for holes is the channel's valence edge less the insulator's, and that for electrons is the insulator's conduction edge less the channel's. By our own rule, the glass's valence edge passes over one filled level for every 20 anions, which in oxides usually puts it 0.2 to 0.7 eV under the highest, and with nitrogen can put it further. Its conduction edge passes over up to as many empty levels that are spread over fewer than ten atoms.", "run_times": ["r²SCAN and HSE06 on the channel's crystal in our DFT code (4 atoms): 11 s on 16 vCPUs (Intel Xeon).", "melt, quench and vibrations of the glass with PET-MAD, 6 runs (96 atoms): 1,605 to 1,787 s each on 4 vCPUs (AMD EPYC).", "r²SCAN relaxation of the glass in our DFT code, 6 runs (96 atoms): 270 to 1,523 s each on 16 vCPUs (Intel Xeon).", "levels of the glass in our DFT code, once with HSE06 and twice with dielectric-dependent PBE0, 6 runs (96 atoms): 278 to 512 s each on 16 vCPUs (Intel Xeon).", "melt and quench of the insulator on the channel with PET-MAD, 10 runs (279 atoms): 1,014 to 1,425 s each on 16 vCPUs (AMD EPYC).", "r²SCAN relaxation of the stack in our DFT code, 10 runs (369 atoms): 547 to 2,892 s each on 16 vCPUs (Intel Xeon)."]}